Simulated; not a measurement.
{"formula": "SrZrO3", "space_group": "I4/mcm", "property": "point defect", "of": {"defect": "N on O's site", "site": ["O", "4a", 0, 0, 0.25]}, "method": {"name": "r²SCAN supercell at one k-point, searched from several starting structures in PBEsol, corrected for its size, and set against HSE06's band edges", "program": "VASP 6.6.1, with our DFT code for the band edges and the permittivity, and pydefect 0.10.1 for the correction", "known_error": "Twenty-four acceptors' levels were 0.26 eV from measured ones on average, and mostly too deep; formation energies were 0.5 eV off for Schottky and Frenkel pairs, nearly all in halides, and a like calculation of neutral oxygen vacancies was 0.8 eV off."}, "notes": ["The remaining notes are on the crystal's structure and ground state.", "A real form can lie above another if it is made at high pressure or temperature. DFT can also misrank two forms, as r²SCAN puts rutile above anatase, and hcp Co above bcc.", "The gap in r²SCAN is typically 20 to 30% too narrow, by our tests."], "caution": "Some of these results are doubtful; see the notes after them.", "values": {"stable_charges": null, "transition_levels": null, "formation_energy_with_fermi_level_at_valence_band_top_eV": null, "formation_energy_with_fermi_level_in_mid_gap_eV": null}, "structure": {"cell": {"a": 5.771, "c": 8.358}, "sites": [["Sr", "4b", 0, 0.5, 0.25], ["Zr", "4c", 0, 0, 0], ["O", "4a", 0, 0, 0.25], ["O", "8h", 0.192, 0.692, 0]], "relaxed_in": "r²SCAN", "starting_structure": "a calculated one from the Materials Project"}, "ground_state": {"method": "r²SCAN", "program": "our DFT code", "energy_above_hull_meV_per_atom": 10, "magnetic_order": "none"}, "notes_on_the_results": {"notes": ["Charges from +3 to −1 were calculated, in a supercell of 60 atoms whose images lie 10.0 Å apart. There, at one mean-value k-point, away from Γ, VASP relaxed 17 defect structures with PBEsol, and then, with r²SCAN, the best at each charge that the defect held. A relaxation stops, often at its first step in the second functional, once it is predicted to gain under 4 meV more in the first or 8 meV in the second, and that gain is counted. One that runs out of steps may have up to 50 meV left. The size correction (after Kumagai and Oba) uses a static permittivity of 30 to 52 by axis. Of two sites it is on the one that is lowest at a charge of −1, by 0.22 eV in PBEsol. Its other charges were started only there, and on another site its levels may differ.", "The band edges are HSE06's, by our DFT code, 5.2 eV apart. Aligned by the mean electrostatic potential, HSE06's valence-band top lies 0.71 eV below r²SCAN's, and its conduction-band bottom 0.29 eV above r²SCAN's, whose gap is 4.22 eV with the supercell's settings. Unless it is said below, a deep level stays put while those edges move, so its depth changes by that edge's shift.", "The defect's levels aren't settled, since the perfect crystal itself gains by the distortion that the defect sets off.", "What follows is what came out all the same, and none of it is settled. Started from the distortion around one of the defect's states, the perfect supercell falls by 0.28 eV in PBEsol, and each state's energy may hold a gain of that kind. As the Fermi level rises through the gap, the defect's charge goes from +3 to +2, then 0, then −1. (+3/+2) lies 1.27 eV above the valence-band top and 3.95 eV below the conduction-band bottom. (+2/0) lies 1.70 eV above the valence-band top and 3.52 eV below the conduction-band bottom. It takes more than one electron at once (negative U), and there the charge +1 lies 0.35 eV higher. (0/−1) lies 1.99 eV above the valence-band top and 3.23 eV below the conduction-band bottom.", "At a charge of −1, it has 2 Zr at 2.06 Å and 2 Sr at 2.67 Å, where O had 2 Zr at 2.09 Å. At a charge of 0, with one unpaired electron and 72% of the atoms' spin on one N, it has 2 Zr at 2.19 Å and 2 Sr at 2.73 Å, where O had 2 Zr at 2.09 Å and 2 Sr at 2.89 Å. At a charge of +2, with one unpaired electron and 86% of the atoms' spin on one N and one O, it has 1 O at 1.38 Å and 1 Zr at 2.25 Å, where O had 2 Zr at 2.09 Å (of which 1 Zr is now 2.30 Å away), and one O atom has moved 1.6 Å towards the defect's site. At a charge of +3, with two unpaired electrons and 84% of the atoms' spin on one N and one O, it has 1 O at 1.28 Å, where O had 2 Zr at 2.09 Å (of which 2 Zr are now 2.38 Å away), and lies 0.4 Å off the site, and one O atom has moved 1.5 Å towards the defect's site.", "Formation energy, not settled: 1.10 eV with the Fermi level in mid-gap (−2.95 eV at the valence-band top and −1.51 eV at the conduction-band bottom), under the conditions of growth that favour the defect most, with chemical potentials, counted from the elements at 0 K, of −1.03 eV for N and −4.49 eV for O, in equilibrium with N₂ gas at 1000 K and 1 bar, solid Sr₄Zr₃O₁₀ from the Materials Project and solid SrZr₄N₆ from Alexandria. Where the energy is below zero, the defect would form until it had moved the Fermi level.", "At a charge of 0 the defect can capture an electron from the conduction-band bottom, which frees 3.23 eV. Its luminescence isn't settled, since its levels aren't, so these numbers are only for information. The atoms then move, by 3.2 amu^½ Å in mass-weighted distance, and give 1.35 eV to phonons, so the emission peaks at 1.88 eV. Of that relaxation, 0.44 eV is the correction for the cell's size, mostly for the ions' polarisation beyond it. The motion and its forces are only those within the cell. By the forces that set off that motion, the phonons' mean energy is 51 meV, and so the Huang–Rhys factor is 27. That makes the band 0.62 eV wide at half its height in the cold, and 0.71 eV at 300 K. The two states' parabolas cross 0.66 eV up, which is the classical barrier to capture without light. Any error in HSE06's gap passes into these energies.", "No charge more positive than +3 was calculated, though it may reach one, so a level may be missing, and the formation energy too high. Each charge's spin was chosen in PBEsol, at a k-point that splits degenerate levels, so a higher one may be the true one. Only the nearest neighbours are listed, so longer bonds may be left out.", "The remaining notes are on the crystal's structure and ground state.", "The crystal lies 10 meV per atom above another structure of this formula, a measured one (COD 1528398) in space group Pnma."]}, "run_times": {"this_property": ["Our DFT code, r²SCAN single point (10 atoms, 75 k-points): 4 s on 4 vCPUs (AMD EPYC).", "Our DFT code, HSE06 single point with band energies (10 atoms, 75 k-points, bands at 3 k-points): 31 s on 16 vCPUs (AMD EPYC).", "Our DFT code, r²SCAN single point with band energies (10 atoms, 5×5×5 k-mesh, bands at 4 k-points): 5 s on 4 vCPUs (AMD EPYC).", "Our DFT code, r²SCAN DFPT Γ-point phonons, permittivity and Born charges with their ground state (10 atoms, 75 k-points, further k-points of its own for the field's response): 15 s on 16 vCPUs (AMD EPYC).", "pydefect, finite-size charge corrections, 20 runs: 2 to 3 s each on 4 vCPUs (AMD EPYC), summing to 43 s.", "Its runs, timed or not, include those on the perfect crystal, and any on an element, but not those behind its hull of competing phases."]}}